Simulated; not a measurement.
{"formula": "C14H32I4P2Se2", "space_group": "P-1", "property": "refractive index and optical absorption", "method": {"name": "r²SCAN+rVV10 by independent particles, moved to HSE06's gap, without excitons, local fields, phonons or spin–orbit coupling", "program": "dft", "known_error": "In our tests on three crystals of molecules or rare-gas atoms the refractive index was 6 to 9% too high, partly because their relaxed cells are denser than the measured ones."}, "notes": ["Local fields, which are strong in a molecule or a molecular ion, would lower the index most along its bonds, and can halve the birefringence. If p, d or f levels of I form a band edge, spin–orbit coupling mixes them, which can brighten a weak or forbidden transition, though not one that parity forbids, and can shrink the spread between polarisations.", "The onsets rest on HSE06's gap, which is too narrow in such crystals, and leave out excitons, which lower a real edge and so take back much of that error, or reverse it. In our two tests, that gap lay 0.3 and 0.4 eV above the measured edge of absorption.", "Coordinates of k are in the reciprocal axes of the conventional cell.", "The remaining notes are on the crystal's structure and ground state.", "In a crystal of molecules, the gap in r²SCAN+rVV10 was typically 35 to 45% narrower than by G₀W₀ in our tests."], "caution": "Some of these results are doubtful; see the notes after them.", "values": {"refractive_index_at_long_wavelengths": 2.0, "electronic_permittivity": 3.98, "refractive_index_at_589_nm": 2.14, "refractive_index_at_589_nm_by_polarisation": {"nearly perpendicular to the ac plane": 1.75, "at 33° from a": 1.81, "at 43° from c": 2.71}, "birefringence_at_long_wavelengths": 0.688, "birefringence_at_589_nm": 0.957, "abbe_number": null, "onset_of_direct_absorption_at_1_per_μm_eV": 3.31, "onset_above_band_gap_eV": 0.62, "onset_of_direct_absorption_at_10_per_μm_eV": 3.46, "direct_absorption_at_589_nm_per_μm": 0, "efficiency_of_an_ideal_solar_cell_0.5_μm_thick_by_direct_absorption_percent": 2.8}, "structure": {"cell": {"a": 7.75, "b": 9.34, "c": 9.34, "alpha": 105.73, "beta": 98.3, "gamma": 98.55}, "sites": [["C", "2i", 0.073, 0.0714, 0.0284], ["C", "2i", 0.1069, 0.4545, 0.1473], ["C", "2i", 0.1246, 0.9416, 0.3398], ["C", "2i", 0.2046, 0.1066, 0.3572], ["C", "2i", 0.2069, 0.3743, 0.2448], ["C", "2i", 0.2507, 0.4707, 0.411], ["C", "2i", 0.4021, 0.1256, 0.3502], ["H", "2i", 0.0189, 0.0779, 0.6659], ["H", "2i", 0.0156, 0.5224, 0.8145], ["H", "2i", 0.0579, 0.1466, 0.9581], ["H", "2i", 0.0743, 0.3905, 0.0272], ["H", "2i", 0.1291, 0.486, 0.4545], ["H", "2i", 0.1536, 0.8651, 0.2388], ["H", "2i", 0.1866, 0.912, 0.4378], ["H", "2i", 0.1928, 0.5622, 0.158], ["H", "2i", 0.2051, 0.0434, 0.0246], ["H", "2i", 0.1894, 0.1776, 0.4676], ["H", "2i", 0.3233, 0.5827, 0.4178], ["H", "2i", 0.3323, 0.4238, 0.485], ["H", "2i", 0.3298, 0.3545, 0.2038], ["H", "2i", 0.4234, 0.0531, 0.2436], ["H", "2i", 0.4645, 0.2424, 0.3644], ["H", "2i", 0.4701, 0.091, 0.4424], ["P", "2i", 0.0824, 0.1849, 0.2233], ["Se", "2i", 0.1798, 0.8128, 0.72], ["I", "2i", 0.3777, 0.7628, 0.9689], ["I", "2i", 0.3919, 0.2953, 0.7849]], "relaxed_in": "r²SCAN+rVV10", "starting_structure": "a measured one from the Crystallography Open Database"}, "ground_state": {"method": "r²SCAN+rVV10", "program": "dft", "energy_above_hull_meV_per_atom": 30, "magnetic_order": "none"}, "notes_on_the_results": {"notes": ["Every transition is moved up by 0.67 eV, which makes the least direct gap 2.70 eV, as in HSE06. That is also its band gap.", "The transition across r²SCAN+rVV10's least direct gap, at the zone-boundary point k = (0.5, −0.5, 0), is forbidden or nearly so: its Kane energy 2|p|²/m is under 0.01 eV. The first transition at that point whose mean Kane energy is 1 eV or more lies 0.95 eV higher.", "Direct absorption that is under 1 per μm, but can still matter in a thick piece, begins at the least direct gap of 2.70 eV.", "Some polarisation reaches 1 per μm at 3.25 eV, and at 5.41 eV all of them do, a spread of 2.16 eV. The first polarisation lies at 43° from c and the last at 26° from c, 68° apart. In between, the strongest absorption falls back to 0.92 per μm, at 5.21 eV.", "Up to 10 eV, the mean ε₂, smoothed by 0.1 eV, has peaks of 18 at 3.8 eV, 5.4 at 8.1 eV and 4.3 at 9.0 eV.", "The mean index rises by 0.1427 from 656 to 486 nm, for an Abbe number of 8.0, which doesn't count, since the crystal absorbs at or near those wavelengths.", "Sunlight (AM1.5G) offers 4.0 mA/cm² above the band gap of 2.70 eV, of which a film 500 nm thick on a mirror, with no reflection at its front, absorbs 1.3. With only the radiative loss of a perfect absorber with that gap, a film's efficiency would be 2.8%.", "Spin–orbit coupling, which is left out, narrows the least direct gap by 0.10 eV, and may move the onsets by as much."]}, "run_times": {"this_property": ["HSE06 single point with band energies (54 atoms, 18 k-points, bands at 7 k-points): 43 s on 32 vCPUs (Intel Xeon).", "r²SCAN+rVV10 single point with independent-particle optics (54 atoms, 36 k-points, 243 bands, k·p interpolation between the k-points): 63 s on 16 vCPUs (Intel Xeon).", "r²SCAN+rVV10 single point with independent-particle optics (54 atoms, 36 k-points, 1 k-point for the optics, 73 empty bands): 46 s on 16 vCPUs (Intel Xeon).", "Together these used 52 vCPU-minutes."]}}